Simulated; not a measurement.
{"formula": "MnCrF5", "space_group": "C2/c", "property": "vacancy", "of": {"defect": "F vacancy", "site": ["F", "8f", 0.0193, 0.2989, 0.9673], "charge": 0}, "method": {"name": "r²SCAN+U (U = 1.7 eV on Mn and 1 eV on Cr) supercell, relaxed in a fixed cell", "program": "dft", "known_error": ""}, "notes": ["It is in a ferromagnetic supercell of 84 atoms that repeats every 10.5 Å.", "With a U, the energy of elemental F has a shift that is fitted to measured formation enthalpies.", "In the compound the chemical potential of F is at most its element's, and wherever it is lower, the vacancy costs less by as much.", "Only the neutral defect was calculated, though in a crystal with a gap a charged one may cost less.", "An element's sites are numbered in the order in which the structure lists them.", "The remaining notes are on the crystal's structure and ground state.", "In our tests on five chlorides and bromides, the gap in r²SCAN with a U was up to 1.5 eV too narrow. We have tested no fluoride, whose gap may be several eV too narrow.", "r²SCAN+U can choose the wrong magnetic order, or give one to a crystal that really has none."], "caution": "The crystal's structure or ground state is in some doubt; see the notes after the results.", "values": {"formation_energy_with_its_atom_put_in_its_element_eV": 4.99, "element_as": "F₂'s fitted energy", "change_of_net_moment_muB": 1.0}, "structure": {"cell": {"a": 8.627, "b": 6.291, "c": 7.382, "beta": 115.37}, "sites": [["Mn", "4e", 0, 0.4632, 0.25], ["Cr", "4a", 0, 0, 0], ["F", "4e", 0, 0.0905, 0.25], ["F", "8f", 0.0193, 0.2989, 0.9673], ["F", "8f", 0.2406, 0.0339, 0.628]], "relaxed_in": "r²SCAN+U (U = 1.7 eV on Mn and 1 eV on Cr)", "starting_structure": "a measured one from the Crystallography Open Database"}, "ground_state": {"method": "r²SCAN+U", "program": "dft", "energy_above_hull_meV_per_atom": 15, "magnetic_order": "ferromagnetic", "kind_of_order_is_decided_in_this_method": false}, "notes_on_the_results": {"notes": ["Of the sites that DFT relaxed, the cheapest is F2.", "Relaxing moves the nearest atoms: 1 Cr by 0.05 Å inwards; 1 Mn by 0.17 Å outwards.", "The crystal's gap in r²SCAN+U is 2.41 eV, and the vacancy leaves 2.0 electrons in it, about 0.4 eV above the valence band, and 1.0 electrons in it, about 0.8 eV above the valence band, and 1.0 electrons in it, about 1.4 eV above the valence band.", "Taken as a simple anion's, the vacancy frees one electron. A U can hold it on single atoms, so relaxations were started with it on chosen atoms, and with none chosen. In the lowest, it goes mainly to 1 Cr at 1.9 Å from the empty site. The moment within that atom's sphere is 3.0 μB, against 2.4 in the crystal. Every start ended in that state. Other placements may be lower.", "A learned potential (PET-OMat) gave DFT its first guesses, and found no other low minimum by pushing the atoms around this vacancy. Also relaxed: F3, 0.07 eV higher (its largest move is F's 0.17 Å and its highest filled level lies about 1.5 eV above the valence band); F1, 0.27 eV higher (its largest move is F's 0.29 Å).", "The remaining notes are on the crystal's structure and ground state.", "The magnetic order is undecided, since the lowest states are too close to rank with confidence.", "The gap depends on the order: in r²SCAN+U and on the same k-points, another state, with opposed spins and no net moment, has a gap that is 0.49 eV wider."]}, "run_times": {"this_property": ["The learned potential PET-OMat, relaxations of a supercell with a vacancy (83 atoms, 3 defect positions): 2.4 min on 16 vCPUs (AMD EPYC).", "r²SCAN+U single point, 7 runs (spin-polarised): from 24 s (14 atoms, 108 k-points) to 4.4 min (83 atoms, 18 k-points) on 16 vCPUs, summing to 15 min.", "r²SCAN+U single point (14 atoms, 48 k-points, spin-polarised): 13 s on 4 vCPUs (AMD EPYC).", "r²SCAN+U relaxation in a fixed cell, 10 runs (8 k-points, spin-polarised): from 2.4 min (84 atoms, 5 steps) to 4.3 min (83 atoms, 6 steps) on 16 vCPUs, summing to 31 min.", "Together these used 13 vCPU-hours.", "Its runs, timed or not, include those on the perfect crystal, but not any shared ones behind its element's energy."]}}